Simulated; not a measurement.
{"formula": "CaHfO3", "space_group": "R-3c", "property": "effective masses", "method": {"name": "r²SCAN without spin–orbit coupling or phonons, as the bare bands' conductivity masses, averaged over each edge's carriers at 300 K", "program": "The DFT code and BoltzTraP2 26.3.1", "known_error": "In our tests against HSE06 with spin–orbit coupling, r²SCAN's mean masses were 8% off for the electrons of 12 semiconductors and 13% off for the holes of nine, which were mostly too light."}, "notes": ["A carrier's mass is the harmonic mean over directions.", "The distance to the next band is the least at one k-point, among the states within 0.1 eV of the edge.", "The remaining notes are on the crystal's structure and ground state.", "The gap in r²SCAN is typically 20 to 30% too narrow, by our tests."], "caution": "The crystal's structure or ground state is in some doubt; see the notes after the results.", "values": {"electron_mass_mₑ": 0.72, "electron_masses_by_direction_mₑ": {"in the ab plane": 0.69, "along c": 0.77}, "electron_density_of_states_mass_mₑ": 0.68, "effective_density_of_conduction_states_at_300_K_per_cm3": 1.4e+19, "conduction_bottom_at": "Γ", "distance_to_the_next_conduction_band_eV": 0.21, "hole_mass_mₑ": 1.0, "hole_masses_by_direction_mₑ": {"in the ab plane": 1.5, "along c": 0.63}, "hole_density_of_states_mass_mₑ": 0.93, "effective_density_of_valence_states_at_300_K_per_cm3": 2.3e+19, "valence_top_at": "Γ", "distance_to_the_next_valence_band_eV": 0.22}, "structure": {"cell": {"a": 5.673, "c": 13.911}, "sites": [["Ca", "6a", 0, 0, 0.25], ["Hf", "6b", 0, 0, 0], ["O", "18e", 0.4065, 0, 0.25]], "relaxed_in": "r²SCAN", "starting_structure": "a calculated one from the Open Quantum Materials Database"}, "ground_state": {"method": "r²SCAN", "program": "dft", "energy_above_hull_meV_per_atom": 32, "magnetic_order": "none"}, "notes_on_the_results": {"notes": ["The remaining notes are on the crystal's structure and ground state.", "The crystal lies 32 meV per atom above another structure of this formula, one from the Materials Project in space group Pnma."]}, "run_times": {"this_property": ["r²SCAN single point with band energies (10 atoms, 4×4×4 k-mesh, bands at 49 k-points): 8 s on 4 vCPUs (AMD EPYC).", "r²SCAN single point with band energies, 4 runs (10 atoms, 4×4×4 k-mesh): from 7 s (bands at 320 k-points) to 11 s (bands at 269 k-points) on 16 vCPUs (AMD EPYC), summing to 34 s.", "BoltzTraP2, band interpolation and Boltzmann transport (10 atoms, 8 bands, 500 irreducible k-points): 7 s on 4 vCPUs (Intel Xeon).", "Together these used 10 vCPU-minutes."]}}